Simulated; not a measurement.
{"formula": "La2Zn5Ge", "space_group": "Cmcm", "property": "electric field gradients and quadrupole couplings", "method": {"name": "r²SCAN", "program": "dft", "known_error": "In our tests on 74 crystals, 83 quadrupole couplings of various elements lay typically 10% from the measured ones, and within 25% four times in five, though small ones can be far off."}, "notes": ["The gradients are for atoms at rest. Vzz is the tensor's principal value of largest size. A coupling is the size of eQVzz/h, for the isotope's tabulated quadrupole moment Q (Stone, IAEA, INDC(NDS)-0833, 2021). A site's number counts its element's sites in the structure's order."], "caution": "Some of these results are doubtful; see the notes after them.", "values": {"sites": {"La1": {"Vzz_1e21_V_per_m2": -6.45, "asymmetry": 0.59, "Vzz_axis": "at 45° to its shortest bond (to Zn)", "isotope": "139La", "quadrupole_coupling_size_MHz": 32.1, "highest_NQR_line_MHz": 6.64}, "La2": {"Vzz_1e21_V_per_m2": -4.78, "asymmetry": 0.21, "Vzz_axis": "along a", "isotope": "139La", "quadrupole_coupling_size_MHz": 23.8, "highest_NQR_line_MHz": 5.08}, "Zn1": {"Vzz_1e21_V_per_m2": 3.19, "asymmetry": 0.03, "isotope": "67Zn", "quadrupole_coupling_size_MHz": 9.42, "highest_NQR_line_MHz": 2.82}, "Zn2": {"Vzz_1e21_V_per_m2": -3.36, "asymmetry": 0.8, "isotope": "67Zn", "quadrupole_coupling_size_MHz": 9.92, "highest_NQR_line_MHz": 2.71}, "Zn3": {"Vzz_1e21_V_per_m2": 2.13, "asymmetry": 0.77, "isotope": "67Zn", "quadrupole_coupling_size_MHz": 6.27, "highest_NQR_line_MHz": 1.72}, "Ge": {"Vzz_1e21_V_per_m2": -5.15, "asymmetry": 0.14, "isotope": "73Ge", "quadrupole_coupling_size_MHz": 24.4, "highest_NQR_line_MHz": 4.06}}}, "structure": {"cell": {"a": 4.495, "b": 16.336, "c": 8.9}, "sites": [["La", "4a", 0, 0, 0], ["La", "4c", 0, 0.206, 0.25], ["Zn", "4c", 0, 0.404, 0.25], ["Zn", "8f", 0, 0.1846, 0.6082], ["Zn", "8f", 0, 0.3475, 0.5179], ["Ge", "4c", 0, 0.5583, 0.25]], "relaxed_in": "r²SCAN", "starting_structure": "a calculated one from the Alexandria database"}, "ground_state": {"method": "r²SCAN", "program": "dft", "energy_above_hull_meV_per_atom": 0, "magnetic_order": "none"}, "notes_on_the_results": {"notes": ["At Zn1, Zn2, Zn3 and Ge, a coarser mesh of k-points may change the gradient by up to a quarter, or by 0.04 × 10²¹ V/m² where it is small."]}, "run_times": {"this_property": ["r²SCAN single point with electric field gradients, 2 runs (16 atoms): 27 s (270 k-points) and 1.9 min (600 k-points) on 16 vCPUs (Intel Xeon)."]}}